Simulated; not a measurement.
{"formula": "Ba3Ni2Zn", "space_group": "Pnma", "property": "orbital make-up of the electronic states", "method": {"name": "r²SCAN, with Löwdin's projections of the states", "program": "our DFT code", "known_error": "In our tests on 61 crystals, our DFT code and VASP agreed within 0.05 eV on a centre and 1 point on a share nine times in ten, but another choice of orbitals often changes a share by 10 to 60% of itself, and typically moves a centre by 0.1 eV, or by 0.3 for an early metal's d and 0.7 for a metal's p."}, "notes": ["Our DFT code projects the states on free atoms' orbitals, made orthogonal by Löwdin's method, and our own script averages over energy, so counts and shares are approximate.", "A shell's centre is the mean energy of the middle 80% of its filled states, over all its element's atoms, and its marks are the means around their 10% and 90% points. Its count includes its share of the bonds, so a formally empty shell has one too.", "In our tests against measurement (in arXiv:1505.05245 and arXiv:2007.11150), r²SCAN put the d states of Zn and Cd 1.6 to 3.2 eV too high.", "Energies are from the Fermi level, and states are counted down to −12 eV, or −17 for Ba 5p and Zn 3d. A shell may have gaps between its marks, so its centre is a mean and needn't be a level. Weight in a distant band can pull a mark far out, and the centre too.", "Densities of states are of both spins, and are converged to about 5%, except beside narrow peaks and in dips. Those at the Fermi level are averaged over about 0.1 eV, so beside a steep edge they take in its tail.", "The rest of the states lies in shells that aren't named, such as most elements' outer s, or in no orbital, as between the atoms. Most metals' empty p shells aren't projected on, so their neighbours' counts and shares take in part of that weight.", "The empty d shell of Ba is projected on for the shares, and not for the counts.", "The d shell of Ba is wide enough to take in part of the neighbours' states, so its weight at the Fermi level can be too high.", "These states are calculated without spin–orbit coupling, which would split Ba 5p."], "structure": {"cell": {"a": 12.551, "b": 4.468, "c": 13.21}, "sites": [["Ba", "4c", 0.0726, 0.25, 0.1148], ["Ba", "4c", 0.1854, 0.25, 0.8026], ["Ba", "4c", 0.3772, 0.25, 0.0479], ["Ni", "4c", 0.2962, 0.25, 0.461], ["Ni", "4c", 0.4373, 0.25, 0.8242], ["Zn", "4c", 0.1303, 0.25, 0.3599]], "relaxed_in": "r²SCAN", "starting_structure": "a guess, made by putting other elements into a known structure and scaling its cell"}, "values": {"filled_shells": {"Ba 5p": {"electrons_per_atom": 6.0, "centre_eV": -14.11, "lower_mark_eV": -14.5, "upper_mark_eV": -13.8}, "Ni 3d": {"electrons_per_atom": 9.2, "centre_eV": -1.26, "lower_mark_eV": -1.7, "upper_mark_eV": -1.0}, "Zn 3d": {"electrons_per_atom": 10.0, "centre_eV": -7.3, "lower_mark_eV": -7.4, "upper_mark_eV": -7.2}}, "states_at_the_fermi_level_per_eV_per_atom": 0.57, "mean_states_per_eV_per_atom_in_ranges_from_the_fermi_level": {"−1.5 to 0 eV": 2.06, "−0.3 to 0 eV": 0.72, "0 to 0.3 eV": 0.51, "0 to 1.5 eV": 1.04}, "shares_at_the_fermi_level_percent": {"Ba 5d": 52, "Ni 3d": 17, "the rest": 31}, "states_at_the_fermi_level_per_eV_per_atom_of_its_element": {"Ba 5d": 0.59, "Ni 3d": 0.29, "Zn 3d": 0.008}}, "ground_state": {"method": "r²SCAN", "program": "our DFT code", "energy_above_hull_meV_per_atom": 129, "magnetic_order": "none"}, "notes_on_the_results": {"notes": ["Within 1.5 eV of the Fermi level the density of states, per eV and atom and averaged over about 0.1 eV, is highest (7.06) at −1.15 eV. It stays above half of that from −1.38 to −1.02 eV. Within 1.5 eV of the Fermi level it is lowest (0.35) at −0.55 eV."]}, "run_times": {"this_property": ["Our DFT code, r²SCAN single point with density of states, 2 runs (24 atoms, 72 k-points, 450-point k-mesh for the density of states): 3.0 to 3.6 min each on 16 vCPUs (Intel Xeon).", "Of these, the runs added for the analysis of the shells (methods run: r²SCAN) used 58 vCPU-minutes.", "Of these, the runs added for the analysis of the Fermi level (methods run: r²SCAN) used 47 vCPU-minutes.", "A calculation may also rest on runs that weren't added for it."]}}